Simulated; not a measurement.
{"formula": "Ag2Al2Te3Se", "space_group": "C2", "property": "point defect", "of": {"defect": "Te vacancy", "site": ["Te", "2a", 0, 0.7102, 0]}, "method": {"name": "r²SCAN+rVV10 supercell at one k-point, searched from several starting structures in PBEsol, corrected for its size, and set against HSE06's band edges", "program": "VASP 6.6.1, with our DFT code for the band edges and the permittivity, and pydefect 0.10.1 for the correction", "known_error": "Seven anion vacancies' levels were 0.6 eV from measured ones on average; formation energies were 0.5 eV off for Schottky and Frenkel pairs, nearly all in halides, and a like calculation of neutral oxygen vacancies was 0.8 eV off."}, "notes": ["Charges from +2 to −2 were calculated, in a supercell of 48 atoms whose images lie 11.6 Å apart. There, at one mean-value k-point, away from Γ, VASP relaxed 15 defect structures with PBEsol, and then, with r²SCAN+rVV10, the best at each charge that the defect held. A relaxation stops, often at its first step in the second functional, once it is predicted to gain under 4 meV more in the first or 8 meV in the second, and that gain is counted. One that runs out of steps may have up to 50 meV left. The size correction (after Kumagai and Oba) uses a static permittivity of 9.1 to 9.4 by axis. Of two sites it is on the one that is lowest at a charge of +2, by 0.24 eV in PBEsol. Its other charges were started only there, and on another site its levels may differ.", "The remaining notes are on the crystal's structure and ground state.", "r²SCAN+rVV10 puts Cu's and Ag's filled d levels too high, so such a compound's gap is typically 0.6 to 1.1 eV too narrow, and can close.", "With spin–orbit coupling a gap in r²SCAN+rVV10 is usually too narrow, so it needn't be nearer the real one than the gap without."], "caution": "Some of these results are doubtful; see the notes after them.", "values": {"host_band_gap_eV": 2.07, "stable_charges": [2, 0, -1, -2], "transition_levels": [{"charges": "+2/0", "above_valence_band_eV": 0.36, "below_conduction_band_eV": 1.71}, {"charges": "0/-1", "above_valence_band_eV": 1.32, "below_conduction_band_eV": 0.75}, {"charges": "-1/-2", "above_valence_band_eV": 1.61, "below_conduction_band_eV": 0.46}], "formation_energy_with_fermi_level_at_valence_band_top_eV": {"+2": 1.55, "+1": 2.54, "0": 2.28, "-1": 3.6, "-2": 5.21}, "formation_energy_with_fermi_level_in_mid_gap_eV": 2.28, "growth_for_these_energies": {"favours_the_defect": "most", "chemical_potentials_from_elements_at_0_K_eV": {"Te": -0.25}, "in_equilibrium_with": ["the phases into which the crystal would decompose, in its place", "elemental Ag", "solid Ag₂Te from our own calculations"]}, "opposite_growth": {"chemical_potentials_from_elements_at_0_K_eV": {"Te": 0.0}, "in_equilibrium_with": ["the phases into which the crystal would decompose, in its place", "elemental Te"], "adds_to_formation_energy_eV": 0.25}, "unpaired_electrons": {"+2": 0, "0": 0, "-1": 1, "-2": 0}, "capture_of_a_carrier": {"charge_before": -1, "captures": "hole", "zero_phonon_line_eV": 1.32, "relaxation_energy_eV": 0.17, "mean_phonon_energy_meV": 23, "huang_rhys_factor": 7.7, "classical_barrier_to_nonradiative_capture_eV": 1.87, "emission_peak_if_radiative_eV": 1.14, "emission_width_at_300_K_eV": 0.23}}, "structure": {"cell": {"a": 13.175, "b": 6.289, "c": 6.218, "beta": 117.11}, "sites": [["Ag", "4c", 0.1188, 0, 0.8582], ["Al", "4c", 0.1205, 0.4774, 0.3822], ["Te", "2a", 0, 0.7102, 0], ["Te", "4c", 0.25, 0.7346, 0.7307], ["Se", "2b", 0, 0.27, 0.5]], "relaxed_in": "r²SCAN+rVV10", "starting_structure": "a calculated one from the Open Quantum Materials Database"}, "ground_state": {"method": "r²SCAN+rVV10", "program": "our DFT code", "energy_above_hull_meV_per_atom": 15, "magnetic_order": "none"}, "notes_on_the_results": {"notes": ["Aligned by the mean electrostatic potential, HSE06's valence-band top lies 0.33 eV below r²SCAN+rVV10's, and its conduction-band bottom 0.13 eV above r²SCAN+rVV10's, whose gap is 1.61 eV with the supercell's settings. These values leave out spin–orbit coupling, which narrows the ground state's gap by 0.13 eV. Unless it is said below, a deep level stays put while those edges move, so its depth changes by that edge's shift.", "The level (+2/0) takes more than one electron at once (negative U), and there the charge +1 lies 0.62 eV higher.", "At a charge of +2, one Al atom nearby moves 1.1 Å away from the site, and then has 1 Se at 2.35 Å and 2 Te at 2.54 to 2.58 Å, while one other Al atom moves 1.1 Å away from the site. At a charge of 0, one Ag atom nearby moves 1.8 Å towards the site, and then has 1 Ag at 2.65 Å, 2 Al at 2.82 to 2.86 Å and 1 Te at 2.82 Å, while one other Ag atom moves 1.7 Å towards the site. At a charge of −1, with one unpaired electron and 66% of the atoms' spin on two Al, two Ag and two Te, one Ag atom nearby moves 1.8 Å towards the site, and then has 1 Ag at 2.63 Å, 2 Al at 2.77 to 2.81 Å and 1 Te at 2.84 Å, while one other Ag atom moves 1.8 Å towards the site. At a charge of −2, one Ag atom nearby moves 2.4 Å, into the empty site, and then has 2 Al at 2.47 to 2.58 Å and 1 Ag at 2.73 Å, while one other Ag atom moves 1.4 Å.", "These energies put the crystal 16 meV per atom above its competing phases of other formulas, which is within the functional's error, so it is taken as level with them, which narrows the chemical potentials' range or fixes them.", "At a charge of −1 the defect can capture a hole from the valence-band top, which frees 1.32 eV. The atoms then move, by 3.8 amu^½ Å in mass-weighted distance, and give 0.17 eV to phonons, so the emission peaks at 1.14 eV. Of that relaxation, 0.04 eV is the correction for the cell's size, mostly for the ions' polarisation beyond it. The motion and its forces are only those within the cell. By the forces that set off that motion, the phonons' mean energy is 23 meV, and so the Huang–Rhys factor is 7.7. That makes the band 0.15 eV wide at half its height in the cold, and 0.23 eV at 300 K. The two states' parabolas cross 1.9 eV up, which is the classical barrier to capture without light. Any error in HSE06's gap passes into these energies. Stiff modes rule the phonons' mean energy, so the Huang–Rhys factor is a lower bound. In our tests in GaN, this method's emission peaks were 0.15 to 0.9 eV too low.", "At a charge of −2 it has in effect become Ag on Te's site beside a vacancy of Ag. No barrier to that change was calculated, so a plain vacancy may persist, with other levels. Only the nearest neighbours are listed, so longer bonds may be left out."]}, "run_times": {"this_property": ["Our DFT code, r²SCAN single point, 2 runs (8 atoms): 12 s (48 k-points) and 15 s (180 k-points) on 4 vCPUs (AMD EPYC).", "Our DFT code, r²SCAN single point with band energies, 3 runs (8 atoms): from 7 s (48 k-points, bands at 5 k-points) to 23 s (75 k-points, bands at 4 k-points) on 4 vCPUs, summing to 46 s.", "Our DFT code, HSE06 single point with band energies (8 atoms, 50 k-points, bands at 3 k-points): 1.7 min on 16 vCPUs (AMD EPYC).", "Our DFT code, r²SCAN DFPT Γ-point phonons, permittivity and Born charges with their ground state (8 atoms, 72 k-points, 6×6×6 k-mesh for the density and further k-points of its own for the field's response): 6 s on one H100 GPU.", "pydefect, finite-size charge corrections, 17 runs: 2 to 3 s each on 4 vCPUs (AMD EPYC), summing to 43 s.", "Its runs, timed or not, include those on the perfect crystal, and any on an element, but not those behind its hull of competing phases."]}}